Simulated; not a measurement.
{"formula": "Be", "space_group": "P6_3/mmc", "property": "Seebeck coefficient against doping and temperature", "of": {"carriers": "holes"}, "method": {"name": "Boltzmann equation at a constant relaxation time, on HSE06's bands with spin–orbit coupling, as our own script fitted them to its levels and r²SCAN's", "program": "The DFT code and BoltzTraP2 26.3.1", "known_error": "In our tests on five undoped semimetals at 300 K, it had the wrong sign in two, and missed the measured coefficients by 8 to 79 μV/K, while it gave another, Fe₂VAl, a false gap of about 1 eV. In later tests with the DFT code on ScAs and WSi₂, whose bands overlap by over 1 eV, it had the right signs, and missed their small coefficients by up to 7 μV/K. Our only test on a doped crystal whose bands overlap by over 0.1 eV in r²SCAN was Cu₃SbSe₄, which is really a semiconductor, and there it missed measured coefficients by up to 370 μV/K."}, "notes": ["Each mass is that of one parabolic band with as many holes and the same conductivity or Seebeck coefficient. Those are of the holes alone, and count the undoped crystal's own among them.", "The values without an axis are for grains of all orientations side by side.", "While one sign of carrier conducts, the coefficient depends on how the relaxation time changes with energy, and not on its length. The second set of values has scattering in proportion to the density of states, which in doped crystals missed measurements by more, nearly always falling short, and sometimes had the wrong sign. Among undoped semimetals it had the measured sign in CoSi, NbP, NbAs, TaAs and ScAs, but on r²SCAN's bands not in Fe₂VAl.", "Doping only moves the Fermi level in the static crystal's bands, which is crude at 10²¹ per cm³. Phonon drag and polarons are left out, and whether the crystal can be so doped or so heated isn't calculated."], "caution": "Some of these results are doubtful; see the notes after them.", "values": {"seebeck_coefficient_microvolt_per_K": null}, "structure": {"cell": {"a": 2.261, "c": 3.571}, "sites": [["Be", "2c", "1/3", "2/3", 0.25]], "relaxed_in": "r²SCAN", "starting_structure": "a measured one from the Crystallography Open Database"}, "ground_state": {"method": "r²SCAN", "program": "dft", "energy_above_hull_meV_per_atom": 0, "magnetic_order": "none"}, "notes_on_the_results": {"notes": ["The fit to HSE06's levels misses by more than our check allows. The interpolation puts a band edge 246 meV beyond every calculated level, which is more than our check allows. So the figures are only a guide, and aren't counted as this crystal's values.", "The bands are r²SCAN's, corrected by a fit to HSE06's own levels at 136 k-points. Near the edges the fit misses a point that is left out of it by about 89 meV, on average.", "The bands have an overlap of 2.36 eV, against an overlap of 1.96 eV in r²SCAN with spin–orbit coupling. A narrow gap or an overlap can change much with the method, and these results with it.", "Within 0.3 eV of their top, the valence bands have maxima at a point near k = (0.23, 0.22, 0) (6 valleys). Here k is in the reciprocal axes of the conventional cell. Near the conduction band's bottom the fit misses one of HSE06's own levels by 30 meV. Valleys with a barrier of under 15 meV between them count as one.", "BoltzTraP2 interpolated the bands from 684 k-points that symmetry leaves distinct, and misses further points in and around the overlap by about 4 meV.", "If the real crystal has a gap, even HSE06 may leave it too narrow or closed, since the structure was relaxed without one, which can move the bonds that set it.", "The undoped crystal's own electrons and holes change the coefficient by 10 μV/K or more up to 10²¹ per cm³ at 300 K, up to 10²¹ at 600 K and up to 10²¹ at 900 K, and the second set's often at heavier doping and lower temperature too. Those values, of which some even have their sign reversed, hang on the overlap, and on giving electrons and holes the same relaxation time.", "The undoped values hang on the overlap, and the coefficient above all on the assumption that electrons and holes have the same relaxation time. At 600 and 900 K the two sets disagree even in its sign, so the bands alone don't settle it.", "The highest power factor is sought among the dopings of 10¹⁷ to 10²¹ per cm³ that give the coefficient the carriers' own sign, and leave the Fermi level within 0.5 eV of the overlap. At 900 K it is still rising at one of those limits. At 300, 600 and 900 K its coefficient is under 100 μV/K in size, so the carriers' own conduction of heat would leave a poor thermoelectric.", "The remaining notes are on the crystal's structure and ground state.", "Learned potentials relaxed some other structures of this formula and put them higher, and DFT didn't calculate them, so one may still be lower."]}, "run_times": {"this_property": ["r²SCAN+SOC single point with band energies, 6 runs (2 atoms, 3,888 k-points): from 7 s (bands at 11 k-points) to 9 s (bands at 285 k-points) on 4 vCPUs (AMD EPYC), summing to 47 s.", "Gaussian-process model of a hybrid's correction to the bands, 5 runs: 1 to 2 s each on 4 vCPUs (AMD EPYC), summing to 8 s.", "HSE06+SOC single point with band energies, 4 runs (2 atoms, 486 k-points, light settings): from 7 s to 11 s (both of those: bands at 20 k-points) on 16 vCPUs, summing to 37 s.", "BoltzTraP2, band interpolation and Boltzmann transport (2 atoms, 4 bands, 684 irreducible k-points): 36 s on 4 vCPUs (AMD EPYC).", "BoltzTraP2, band interpolation and search for valleys (2 atoms, 4 bands, 684 irreducible k-points): 29 s on 4 vCPUs (AMD EPYC).", "Together these used 18 vCPU-minutes."]}}